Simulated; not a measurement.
{"formula": "LaRhIrAs2", "space_group": "P4/nmm", "property": "relaxed structure and formation energy", "method": {"name": "r²SCAN", "program": "dft", "known_error": "On compounds other than oxides and halides in our tests, it missed measured formation enthalpies by 0.06 eV per atom and volumes by 1.6% on average. Its competing phases and elements may have used any of our builds. Put on one zero, their energies agreed within 0.13 meV per atom in nine of ten, but about one magnetic run in fifty ended in another state."}, "notes": ["A learned potential took the relaxation's first steps, and DFT finished it. No distortion of lower symmetry was looked for, except any that an order of spins or orbitals brings, so the crystal may be unstable against one.", "The values with spin–orbit coupling rest on a further run, with no atom moved and the spins started along c. All the others leave it out.", "The hull is built from a list of measured and predicted phases of these elements, in the same method. Most of those were relaxed by a learned potential and then loosely by DFT, which in a few left the potential's cell as it was.", "In our tests the cohesive energies of 22 transition metals missed by 0.4 eV per atom on average, and a compound carries its elements' errors in proportion.", "The states at the Fermi level are averaged over about 0.1 eV.", "A label such as As1 counts that element's sites, in the structure's order.", "The formation energy is relative to double hcp La, fcc Rh, fcc Ir and black As (not its usual form).", "Our list of phases has no other structure of this formula, so none was compared.", "The magnetic orders were compared without spin–orbit coupling, which is strong on Rh, and can change which is lowest."], "caution": "Some of these results are doubtful; see the notes after them.", "structure": {"origin_choice": 2, "cell": {"a": 4.379, "c": 9.793}, "sites": [["La", "2c", 0.25, 0.25, 0.2555], ["Rh", "2a", 0.75, 0.25, 0], ["Ir", "2c", 0.25, 0.25, 0.6141], ["As", "2b", 0.75, 0.25, 0.5], ["As", "2c", 0.25, 0.25, 0.8673]], "relaxed_in": "r²SCAN", "before_relaxation": {"source": "a calculated one from the Open Quantum Materials Database", "space_group": "P4/nmm", "origin_choice": 2, "cell": {"a": 4.376, "c": 9.925}, "sites": [["La", "2c", 0.25, 0.25, 0.2549], ["Rh", "2a", 0.75, 0.25, 0], ["Ir", "2c", 0.25, 0.25, 0.6177], ["As", "2b", 0.75, 0.25, 0.5], ["As", "2c", 0.25, 0.25, 0.8663]]}}, "values": {"formation_energy_eV_per_atom": -1.003, "energy_above_hull_meV_per_atom": 0, "cohesive_energy_eV_per_atom": 5.45, "band_gap_eV": 0.0, "states_at_fermi_level_per_eV_per_atom": 0.54, "unenhanced_sommerfeld_coefficient_mJ_per_K2_per_mol_of_atoms": 1.27, "density_g_per_cm3": 10.33, "volume_Å3_per_atom": 18.78, "magnetic_order": "antiferromagnetic", "kind_of_order_is_decided_in_this_method": false, "net_moment_μB_per_formula_unit": 0.0, "formation_energy_with_spin_orbit_eV_per_atom": -0.996, "band_gap_with_spin_orbit_eV": 0.0, "states_at_fermi_level_with_spin_orbit_per_eV_per_atom": 0.55, "dimensions_of_bonding": 3, "is_polar": false, "nearest_neighbours_Å": {"Ir–As": 2.46, "Rh–As": 2.55, "La–As": 3.24}, "neighbours": {"La": "8 As (4 at 3.24 and 4 at 3.32 Å), 4 Rh at 3.32 Å and 5 Ir (4 at 3.35 and 1 at 3.51 Å) [1 more As at 3.80 Å]", "Rh": "4 As at 2.55 Å, 4 Rh at 3.10 Å and 4 La at 3.32 Å [RhAs₄ tetrahedron, angles 105 to 119°]", "Ir": "5 As (4 at 2.46 and 1 at 2.48 Å) and 5 La (4 at 3.35 and 1 at 3.51 Å) [distorted IrAs₅ square pyramid]", "As1": "4 Ir at 2.46 Å and 4 La at 3.24 Å", "As2": "1 Ir at 2.48 Å, 4 Rh at 2.55 Å and 4 La at 3.32 Å"}, "shortest_distances_of_other_pairs_Å": {"Ir–Ir": 3.82}, "lowest_mixture_of_other_formulas": [{"formula": "LaRh3As2", "space_group": "C2/m", "share_of_atoms": 0.4, "formation_energy_eV_per_atom": -0.96, "structure_is_from": "Alexandria"}, {"formula": "LaAs", "space_group": "Fm-3m", "share_of_atoms": 0.267, "formation_energy_eV_per_atom": -1.838, "structure_is_from": "the Materials Project"}, {"formula": "IrAs2", "space_group": "P2_1/c", "share_of_atoms": 0.2, "formation_energy_eV_per_atom": -0.555, "structure_is_from": "the Materials Project"}, {"formula": "Ir", "share_of_atoms": 0.133}], "energy_above_that_mixture_meV_per_atom": -17}, "notes_on_the_results": {"notes": ["Through its 8 As, La shares faces with 4 La and 5 Ir, edges with 4 La and 4 Rh, and corners with 4 La, 8 Rh and 4 Ir. Through its 4 As, Rh shares edges with 4 La and 4 Rh, and corners with 8 La, 4 Rh (Rh–As–Rh 119°) and 4 Ir. Through its 5 As, Ir shares faces with 5 La, edges with 4 Ir, and corners with 4 La, 4 Rh and 4 Ir (Ir–As–Ir 126°).", "The relaxed crystal is itself among the listed phases, one from OQMD.", "The magnetic order is undecided, since the lowest states are too close to rank with confidence. DFT often gives a metal weak moments that the real one lacks, so this one's may not be real."]}, "run_times": {"relaxation_and_ground_state": ["The learned potential PET-MAD, first guess at the structure, which DFT may not use (10 atoms): 18 s on 4 vCPUs (AMD EPYC).", "r²SCAN single point, 3 runs (10 atoms): from 12 s (64 k-points, spin-polarised) to 17 s (256 k-points, spin-polarised, light settings) on 4 vCPUs (AMD EPYC), summing to 41 s.", "r²SCAN single point, 7 runs (spin-polarised): from 11 s (20 atoms, 128 k-points, light settings) to 64 s (40 atoms, 64 k-points, light settings) on 16 vCPUs (AMD EPYC), summing to 2.9 min.", "r²SCAN relaxation, 4 runs (spin-polarised): from 14 s (10 atoms, 196 k-points, 5 steps) to 42 s (20 atoms, 256 k-points, 4 steps) on 16 vCPUs (AMD EPYC), summing to 1.7 min.", "r²SCAN single point (10 atoms, 256 k-points, spin-polarised, light settings): 2.6 min on 4 vCPUs (AMD EPYC).", "r²SCAN single point, 3 runs (20 atoms, 128 k-points, spin-polarised, light settings): 57 to 61 s each on 16 vCPUs (AMD EPYC), summing to 3.0 min.", "r²SCAN single point with band energies (20 atoms, 256 k-points, bands at 77 k-points, spin-polarised): 52 s on 16 vCPUs (AMD EPYC).", "r²SCAN single point with density of states (20 atoms, 50 k-points, 400-point k-mesh for the density of states, spin-polarised): 22 s on 16 vCPUs (AMD EPYC).", "r²SCAN+SOC single point with density of states (20 atoms, 50 k-points, 400-point k-mesh for the density of states): 87 s on 16 vCPUs (AMD EPYC).", "Together these used 3.0 vCPU-hours."]}}